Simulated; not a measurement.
{"formula": "NaGaAs", "space_group": "C2/m", "property": "refractive index and optical absorption", "method": {"name": "r²SCAN by independent particles, moved to HSE06's gap, without excitons, local fields, phonons or spin–orbit coupling", "program": "dft", "known_error": "In our tests on 54 crystals with direct gaps over 1.2 eV, it missed the refractive index measured below the gap by 3% on average, while Abbe numbers were about a quarter too high, and absorption near the edge was often only half the measured."}, "notes": ["Coordinates of k are in the reciprocal axes of the conventional cell."], "caution": "Some of these results are doubtful; see the notes after them.", "values": {"refractive_index_at_long_wavelengths": 3.19, "electronic_permittivity": 10.2, "refractive_index_at_589_nm": 3.61, "refractive_index_at_589_nm_by_polarisation": {"at 16° from c": 3.47, "along b": 3.61, "at 26° from a": 3.76}, "birefringence_at_long_wavelengths": 0.427, "birefringence_at_589_nm": 0.29, "abbe_number": null, "onset_of_direct_absorption_at_1_per_μm_eV": 1.02, "onset_above_band_gap_eV": 0.35, "onset_of_direct_absorption_at_10_per_μm_eV": 1.95, "direct_absorption_at_589_nm_per_μm": 11, "efficiency_of_an_ideal_solar_cell_0.5_μm_thick_by_direct_absorption_percent": 16.6}, "structure": {"cell": {"a": 9.753, "b": 4.002, "c": 7.22, "beta": 99.72}, "sites": [["Na", "4i", 0.1258, 0, 0.3418], ["Ga", "4i", 0.383, 0, 0.0494], ["As", "4i", 0.1771, 0, 0.7672]], "relaxed_in": "r²SCAN", "starting_structure": "a guess, made by putting other elements into another crystal's structure, and relaxing or resizing it with learned potentials"}, "ground_state": {"method": "r²SCAN", "program": "dft", "energy_above_hull_meV_per_atom": 0, "magnetic_order": "none"}, "notes_on_the_results": {"notes": ["Every transition is moved up by 0.24 eV, which makes the least direct gap 0.98 eV, as in HSE06. The band gap in HSE06 is 0.67 eV, and without phonons nothing is absorbed between the two.", "The transition across r²SCAN's least direct gap, at a point near k = (0.61, 0, −0.14), is allowed: its Kane energy 2|p|²/m is 2.81 eV, as a mean over polarisations.", "Some polarisation reaches 1 per μm at 0.98 eV, and at 1.65 eV all of them do, a spread of 0.67 eV. The first polarisation lies at 20° from a and the last at 26° from c, 86° apart.", "Up to 8 eV, the mean ε₂, smoothed by 0.1 eV, has a peak of 16 at 4.4 eV.", "Light of 589 nm lies above the direct gap, so the index there is the real part of a complex one, which we haven't tested and which can change fast with the wavelength. The mean index rises by 0.2974 from 656 to 486 nm, for an Abbe number of 8.8, which doesn't count, since the crystal absorbs at or near those wavelengths.", "Sunlight (AM1.5G) offers 61.1 mA/cm² above the band gap of 0.67 eV, of which a film 500 nm thick on a mirror, with no reflection at its front, absorbs 46.4 by direct transitions. With only the radiative loss of a perfect absorber with that gap, a film's efficiency would be 16.6%.", "The onsets share the error of HSE06's gap. In our tests on 27 semiconductors to which it gave under 1 eV, HSE06 missed the measured gap by 0.2 eV on average.", "The remaining notes are on the crystal's structure and ground state.", "In r²SCAN, a gap as narrow as this crystal's is often half the real one, or less."]}, "run_times": {"this_property": ["HSE06 single point with band energies (6 atoms, 128 k-points, bands at 7 k-points): 29 s on 16 vCPUs (Intel Xeon).", "r²SCAN single point with independent-particle optics (6 atoms, 240 k-points, 64 bands, k·p interpolation between the k-points): 34 s on 4 vCPUs (AMD EPYC).", "r²SCAN single point with independent-particle optics (6 atoms, 240 k-points, 1 k-point for the optics, 10 empty bands): 14 s on 4 vCPUs (AMD EPYC).", "Together these used 11 vCPU-minutes."]}}